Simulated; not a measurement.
{"formula": "Tl3SrNi2F9", "space_group": "P-3m1", "property": "magnetic ground state among collinear orders", "method": {"name": "r²SCAN+U (U = 2.4 eV on Ni)", "program": "dft", "known_error": "On oxides and halides with a U in our tests, it told rightly whether a magnet has a net moment or is an antiferromagnet in 158 of 184, missed measured ordered moments by 0.3 μB on average, and gave an order to 10 of 11 that really have none. Its competing phases and elements may have used any of our builds. Put on one zero, their energies agreed within 0.13 meV per atom in nine of ten, but about one magnetic run in fifty ended in another state."}, "notes": ["The moments are spins alone, and a site's is that within a sphere whose radius is about 0.4 of its atom's shortest bond.", "A label such as F2 counts that element's sites, in the structure's order.", "The values with spin–orbit coupling rest on a further run, with no atom moved and the spins started along c. All the others leave it out.", "In our tests on five chlorides and bromides, the gap in r²SCAN with a U was up to 1.5 eV too narrow. We have tested no fluoride, whose gap may be several eV too narrow.", "With spin–orbit coupling a gap in r²SCAN+U is usually too narrow, so it needn't be nearer the real one than the gap without."], "caution": "Some of these results are doubtful; see the notes after them.", "structure": {"cell": {"a": 5.965, "c": 7.677}, "sites": [["Tl", "1a", 0, 0, 0], ["Tl", "2d", "1/3", "2/3", 0.2914], ["Sr", "1b", 0, 0, 0.5], ["Ni", "2d", "1/3", "2/3", 0.8465], ["F", "3e", 0.5, 0, 0], ["F", "6i", 0.1764, 0.8236, 0.6995]], "relaxed_in": "r²SCAN+U (U = 2.4 eV on Ni)", "starting_structure": "a calculated one from the Alexandria database"}, "values": {"magnetic_order": "antiferromagnetic", "kind_of_order_is_decided_in_this_method": true, "net_moment_μB_per_formula_unit": 0.0, "site_moments_μB": {"Ni": [1.74, -1.74], "F2": [0.03, -0.03]}, "with_spin_orbit": {"sizes_of_spin_moments_μB": {"Ni": 1.74}}, "without_it_on_the_same_k_points": {"sizes_of_spin_moments_μB": {"Ni": 1.74}}, "list_of_orders": [{"order": "the ground state's order (spins opposed in all of the Ni–Ni pairs at 4.17 Å and all at 6.34 Å)", "energy_meV_per_magnetic_atom": -24}, {"order": "spins opposed in all of the Ni–Ni pairs at 4.17 Å and none at 6.34 Å", "energy_meV_per_magnetic_atom": -23}, {"order": "spins opposed in 2/3 of the Ni–Ni pairs at 4.17 Å and 1/3 at 6.34 Å", "energy_meV_per_magnetic_atom": -16.0}, {"order": "spins opposed in 2/3 of the Ni–Ni pairs at 4.17 Å and 2/3 at 6.34 Å", "energy_meV_per_magnetic_atom": -15.8}, {"order": "parallel spins", "energy_meV_per_magnetic_atom": 0}]}, "ground_state": {"method": "r²SCAN+U", "program": "dft", "energy_above_hull_meV_per_atom": 32}, "notes_on_the_results": {"notes": ["By their coarse meshes of k-points, the list's energies can be several meV off.", "Spins are opposed in all of the Ni–Ni pairs at 4.17 Å and in none at 5.97 Å. The spins form alternating (001) layers, 2.4 to 5.3 Å apart. The pairs that F bridges at over 140° are Ni–F–Ni at 4.17 Å (180°), all opposed.", "This is the lowest state found from nine collinear starts. The list's distances and energies, per Ni, are from rougher runs with fewer k-points, on the structure relaxed from parallel spins. With the full k-points, and relaxed only where that promised a gain, this state lies 24 meV per Ni below parallel spins. Relaxing this order promised next to no gain, so its structure is the one to which the parallel start relaxed. The list leaves out further states, from −8.2 up."]}}